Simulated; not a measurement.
{"formula": "CsKSiF6", "space_group": "P312", "property": "refractive index and optical absorption", "method": {"name": "r²SCAN by independent particles, moved to HSE06's gap, without excitons, local fields, phonons or spin–orbit coupling", "program": "dft", "known_error": "In our tests on 54 crystals with direct gaps over 1.2 eV, it missed the refractive index measured below the gap by 3% on average, while Abbe numbers were about a quarter too high, and absorption near the edge was often only half the measured."}, "notes": ["The onsets rest on HSE06's gap, which is too narrow in such halides, and leave out excitons, which lower a real edge and so take back part of that error. In our tests on five, that gap lay from 1.5 eV under the measured edge of absorption to 0.3 above it.", "The remaining notes are on the crystal's structure and ground state.", "The gap of a halide in r²SCAN is typically 25 to 35% too narrow, by our tests."], "values": {"refractive_index_at_long_wavelengths": 1.35, "electronic_permittivity": 1.81, "refractive_index_at_589_nm": 1.35, "birefringence_at_long_wavelengths": 0.005, "birefringence_at_589_nm": 0.005, "abbe_number": 110, "onset_of_direct_absorption_at_1_per_μm_eV": 9.18, "onset_above_band_gap_eV": 0.75, "onset_of_direct_absorption_at_10_per_μm_eV": 11.15, "direct_absorption_at_589_nm_per_μm": 0, "efficiency_of_an_ideal_solar_cell_0.5_μm_thick_by_direct_absorption_percent": 0.0}, "structure": {"cell": {"a": 6.079, "c": 5.642}, "sites": [["Cs", "1a", 0, 0, 0], ["K", "1d", "1/3", "2/3", 0.5], ["Si", "1f", "2/3", "1/3", 0.5], ["F", "6l", 0.4383, 0.1043, 0.6735]], "relaxed_in": "r²SCAN", "starting_structure": "a calculated one from the Alexandria database"}, "ground_state": {"method": "r²SCAN", "program": "dft", "energy_above_hull_meV_per_atom": 60, "magnetic_order": "none"}, "notes_on_the_results": {"notes": ["Every transition is moved up by 1.23 eV, which makes the least direct gap 8.43 eV, as in HSE06. That is also its band gap.", "The transition across r²SCAN's least direct gap, at Γ, is forbidden or nearly so: its Kane energy 2|p|²/m is under 0.01 eV. The first transition at that point whose mean Kane energy is 1 eV or more lies 0.73 eV higher.", "Direct absorption that is under 1 per μm, but can still matter in a thick piece, begins at the least direct gap of 8.43 eV.", "Some polarisation reaches 1 per μm at 9.15 eV, and at 9.26 eV all of them do, a spread of 0.11 eV. By axis, it is first reached at 9.26 eV across c and 9.15 eV along c.", "Up to 15 eV, the mean ε₂, smoothed by 0.1 eV, has peaks of 0.29 at 9.8 eV, 1.2 at 11.9 eV, 1.2 at 13.9 eV and 1.3 at 14.5 eV."]}, "run_times": {"this_property": ["HSE06 single point with band energies (9 atoms, 36 k-points, bands at 2 k-points): 18 s on 16 vCPUs (Intel Xeon).", "r²SCAN single point with independent-particle optics (9 atoms, 5×5×5 k-mesh, 73 bands, k·p interpolation between the k-points): 69 s on 4 vCPUs (Intel Xeon).", "r²SCAN single point with independent-particle optics (9 atoms, 5×5×5 k-mesh, 1 k-point for the optics, 26 empty bands): 16 s on 4 vCPUs (Intel Xeon).", "Together these used 10 vCPU-minutes."]}}